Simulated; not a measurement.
{"formula": "Rh4Zn3As", "space_group": "P4/mmm", "property": "plasma frequency and Fermi velocity", "method": {"name": "r²SCAN", "program": "The DFT code and BoltzTraP2 26.3.1", "known_error": "In our tests on 28 metals, its plasma frequencies missed the measured ones by 13% in the median and were mostly too high, most of all in the magnets Fe and FeSn, at 1.7 and 2.6 times the measured."}, "notes": ["BoltzTraP2 interpolated the bands from 1152 irreducible k-points. The sums over the Fermi surface are at 300 K, without spin–orbit coupling. The plasma frequency is Drude's, unscreened. All electrons are taken to have one mean free path λ, which isn't calculated. Correlations that make electrons heavier are left out."], "structure": {"cell": {"a": 4.233, "c": 5.99}, "sites": [["Rh", "4i", 0, 0.5, 0.2583], ["Zn", "1a", 0, 0, 0], ["Zn", "1b", 0, 0, 0.5], ["Zn", "1c", 0.5, 0.5, 0], ["As", "1d", 0.5, 0.5, 0.5]], "relaxed_in": "r²SCAN", "starting_structure": "a calculated one from the Alexandria database"}, "values": {"plasma_frequency_eV": 4.12, "rms_fermi_velocity_1e5_m_per_s": 5.58, "resistivity_times_mean_free_path_1e-16_ohm_m2": 21.4, "lowest_plasma_frequency_eV": 3.9, "highest_plasma_frequency_eV": 4.22, "resistivity_times_mean_free_path_along_best_axis_1e-16_ohm_m2": 21.1, "resistivity_times_mean_free_path_along_worst_axis_1e-16_ohm_m2": 21.9}, "ground_state": {"method": "r²SCAN", "program": "dft", "energy_above_hull_meV_per_atom": 33, "magnetic_order": "none"}, "notes_on_the_results": {"notes": ["The plasma frequency is 4.22 eV in the ab plane and 3.90 along c, with a root mean square of 4.12. On their own k-mesh, these sums have 0.28 states per eV and atom at the Fermi level.", "The resistivity times λ is 21.1 × 10⁻¹⁶ Ω m² in the ab plane and 21.9 along c, with a harmonic mean of 21.4."]}, "run_times": {"this_property": ["r²SCAN single point with band energies, 2 runs (8 atoms, 392 k-points): 11 s (bands at 75 k-points) and 19 s (bands at 189 k-points) on 4 vCPUs (AMD EPYC).", "r²SCAN single point with band energies, 5 runs (8 atoms, 392 k-points): from 8 s (bands at 450 k-points) to 17 s (bands at 1,152 k-points) on 16 vCPUs (AMD EPYC), summing to 61 s.", "BoltzTraP2, band interpolation and Boltzmann transport, 4 runs (8 atoms, 6 bands): from 10 s (75 irreducible k-points) to 18 s (1,152 irreducible k-points) on 4 vCPUs (AMD EPYC), summing to 49 s.", "Together these used 22 vCPU-minutes."]}}